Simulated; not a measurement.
{"case": "C in place of Si at the interface of CoSi₂(111) on Si(111), type A", "method": "The results below are calculated by density functional theory, and not measured. Each follows the name of its functional. The learned potential PET-MAD relaxed 183 starting structures. From its lowest, r²SCAN in our DFT code (PAW, 500 eV, Gaussian smearing of 0.1 eV) relaxed 18 to 0.02 eV/Å on a shifted 3×3 k-mesh, and gave the listed sites' values on 6×6. The slab has a dipole correction. Its two ends are held, at the distance that PET-MAD's relaxation or else the clean cell gave, unless r²SCAN's stress across it was over 0.3 GPa and so reset that. HSE06, also in our DFT code, ran on the whole cell at r²SCAN's structures. Its value is its difference from r²SCAN on 4×4, added to r²SCAN's. Taking that on 3×3 instead moves the energies and shifts that are given by up to 0.02 eV. For 3 of HSE06's sites our DFT code warned that a state with a gap or unpaired electrons might lie lower, which wasn't pursued. Band edges are the bulk crystal's in the same functional, placed in the cell by the potential at its atoms. For the lower density, only each region's lowest site, and any undistorted rival of a distorted one, were relaxed again by r²SCAN in a wider cell, with spin where they had it and values on 3×3. The meshes leave a change of under about 0.03 eV between the densities unresolved. A site has spin only where a moment is given. Nothing has spin–orbit coupling.", "check_against_measurements": "This method failed its check against measurements: r²SCAN missed 14 segregation and partition energies at silicides and germanides by 0.46 eV (root mean square), against 0.28 eV for guessing zero, though nearly all of those rest on one study each and about half weren't at equilibrium. Its shifts at the lowest site missed 22 measured changes in the effective barrier, mostly at unknown densities of dopant, by 0.26 eV, against 0.29 eV for guessing no change, and had the right sign for only 11 of the 15 that were 0.1 eV or more. No measurement tested the segregation energy from the semiconductor's interior, which site is lowest, the barriers themselves, or any value in HSE06 or at the lower density.", "numerical_checks": "In 24 cases at contacts, r²SCAN single points in VASP came within 0.08 eV of our DFT code's for one segregation energy each and any shift, and a finer k-mesh moved those by up to 0.04 eV. A longer search found no lower site for that energy but for a form of Se in Si that only a dense sheet can take. A slab thinner by a fifth moved four dopants' energies at one contact by up to 0.07 eV from the semiconductor's interior and 0.13 eV from the metal's.", "limits": "This is one ordered interface at 0 K, with one dopant atom in each cell. It has no steps, dislocations, vacancies, clusters or second phases, which can dominate a real sample, and nothing tests whether so much of the dopant would dissolve.", "interface": "Calculated figures here are r²SCAN's, unless another method is named. CoSi₂ (fluorite type, space group Fm-3m, with a = 5.32 Å before straining) is laid with its (111) face on Si(111), and its [1 0 −1] direction along the semiconductor's [1 0 −1]. The semiconductor has r²SCAN's own lattice, and the contact is strained to fit it, by +2.4% both along that direction and across it. That leaves it under a mean tension of 5.6 GPa, which a relaxed film lacks. That stress lowers a dopant's energy inside the contact by about 0.18 eV for each 5 Å³ that it adds, and does the opposite for one that shrinks the crystal. The Si ends in a plane of 4 Si. The next plane has 4 Si, and the one over it 4 Co. The bonds from the semiconductor to the contact, up to 1.2 times the sum of the covalent radii, are 4 Si–Si of 2.61 Å and 4 Si–Co of 2.33 Å. In type A the two crystals have the same orientation. Each Co atom at the interface has eight Si neighbours. The silicide has slid about 0.4 Å off the symmetric site, so the Si–Co bonds lean by 10°. The slab has 29 Å of the semiconductor under 16 Å of the contact. The contact's far face is held on the strained crystal's sites, and is bare. Hydrogen closes every bond of the semiconductor's far face. The learned potential PET-MAD searched over where each crystal ends and how the two lie, with single atoms of Co and Si added or removed, and r²SCAN relaxed 4 of its lowest structures. The lowest of those was taken. Short anneals with that potential then found no lower arrangement of the same atoms. The search may have missed a lower structure, and kept only abrupt ones, so any mixing or further reaction of the two crystals is left out. The structure wasn't compared with a measured one.", "definitions": "The segregation energy is that of the cell with C on the lowest site found at the interface, less that with it on the lowest found in one side's interior, both in place of Si. It is negative where the dopant prefers the interface, which reaches from about 4.5 Å under the boundary to 2.9 Å over it. The boundary is the height at which Si, below, meets CoSi₂. The energies in sites count from that lowest site at the interface. Every cell is neutral and has one dopant, so in an interior too the dopants form a sheet. Its carriers can pass to the other side, 1 to 2 nm away, so that reference isn't a bulk crystal's at a set Fermi level. The shift is the doped cell's barrier for electrons less the clean cell's, from the electrostatic potential at the deep atoms of each side, so that it includes any band bending in the first 1 to 2 nm. The barrier for holes changes by as much the other way. A barrier lies between the Fermi level and a band edge of bulk Si, and is negative where the Fermi level is in that band. C was also tried in place of Co or as an interstitial, with DFT only where the potential put that near the lowest. Sites that replace different atoms are compared at the chemical potentials that the crystals Si and CoSi₂ set.", "warnings": ["In r²SCAN the fit leaves CoSi₂ under a mean tension of 5.6 GPa, which can move a misfitting dopant's energy there by tenths of an eV from a relaxed film's.", "Some of these results are doubtful; see the notes after them."], "dopant_density_in_1e14_per_cm2": 1.95, "segregation_energy_eV": {"from the interior of Si": {"r2SCAN": -0.07, "HSE06": -0.05}, "from the interior of CoSi₂": {"r2SCAN": -1.73, "HSE06": -1.71}}, "electron_barrier_shift_eV": {"r2SCAN": -0.01, "HSE06": 0.0}, "lowest_site_at_the_interface": {"relaxed_in": "r2SCAN", "place": "the third atomic layer of Si", "sort": "in place of Si", "height_over_the_boundary_A": -4.3, "neighbours": "4 Si at 1.98 to 2.08 Å", "replaces_atom": 70}, "partition_energy_eV": {"inside CoSi₂ less inside Si": {"r2SCAN": 1.66, "HSE06": 1.66}}, "barriers_eV": {"r2SCAN": {"clean": {"for electrons": 0.26, "for holes": 0.51}, "doped": {"for electrons": 0.25, "for holes": 0.52}}, "HSE06": {"clean": {"for electrons": 0.3, "for holes": 0.86}, "doped": {"for electrons": 0.3, "for holes": 0.86}}}, "at_a_lower_density_in_r2SCAN": {"dopant_density_in_1e14_per_cm2": 0.65, "segregation_energy_eV": {"from the interior of Si": -0.07, "from the interior of CoSi₂": -1.89}, "electron_barrier_shift_eV": 0.0, "neighbours_at_the_interface": "4 Si at 2.00 to 2.01 Å"}, "over_all_sorts_of_site_in_r2SCAN": {"lowest_sort": {"at the interface": "in place of Si", "inside Si": "in place of Si", "inside CoSi₂": "in place of Co"}, "segregation_energy_eV": {"from the interior of Si": -0.07, "from the interior of CoSi₂": -0.6}, "electron_barrier_shift_eV": -0.01}, "sites": [{"relaxed_in": "r2SCAN", "place": "the interior of Si", "sort": "in place of Si", "height_over_the_boundary_A": -14.5, "neighbours": "4 Si at 1.98 to 2.08 Å", "replaces_atom": 36, "counts_as_the_interface": false, "energy_eV": {"r2SCAN": 0.07, "HSE06": 0.05}, "raises_the_upper_ends_levels_against_the_lowers_by_eV": {"r2SCAN": -0.12}}, {"relaxed_in": "r2SCAN", "place": "the sixth atomic layer of Si", "sort": "in place of Si", "height_over_the_boundary_A": -8.3, "neighbours": "4 Si at 1.98 to 2.08 Å", "replaces_atom": 40, "counts_as_the_interface": false, "energy_eV": {"r2SCAN": 0.05}, "raises_the_upper_ends_levels_against_the_lowers_by_eV": {"r2SCAN": -0.11}}, {"relaxed_in": "r2SCAN", "place": "the third atomic layer of Si", "sort": "in place of Si", "height_over_the_boundary_A": -4.3, "neighbours": "4 Si at 1.98 to 2.08 Å", "replaces_atom": 70, "counts_as_the_interface": true, "energy_eV": {"r2SCAN": 0.0, "HSE06": 0.0}, "electron_barrier_shift_eV": {"r2SCAN": -0.01, "HSE06": 0.0}}, {"relaxed_in": "r2SCAN", "place": "the second atomic layer of Si", "sort": "in place of Si", "height_over_the_boundary_A": -2.0, "neighbours": "3 Si at 1.90 to 1.93 Å", "replaces_atom": 71, "moved_off_that_site_A": 0.5, "counts_as_the_interface": true, "energy_eV": {"r2SCAN": 0.32}, "electron_barrier_shift_eV": {"r2SCAN": 0.17}}, {"relaxed_in": "r2SCAN", "place": "the second atomic layer of Si", "sort": "in place of Si", "height_over_the_boundary_A": -1.9, "neighbours": "4 Si at 1.95 to 2.11 Å", "replaces_atom": 71, "counts_as_the_interface": true, "energy_eV": {"r2SCAN": 0.21}, "electron_barrier_shift_eV": {"r2SCAN": 0.03}}, {"relaxed_in": "r2SCAN", "place": "the first atomic layer of Si", "sort": "in place of Si", "height_over_the_boundary_A": -1.2, "neighbours": "4 Si at 1.98 to 2.20 Å and 1 Co at 2.49 Å", "replaces_atom": 72, "counts_as_the_interface": true, "energy_eV": {"r2SCAN": 0.6}, "electron_barrier_shift_eV": {"r2SCAN": 0.04}}, {"relaxed_in": "r2SCAN", "place": "the interior of CoSi₂", "sort": "in place of Co", "height_over_the_boundary_A": 7.4, "neighbours": "5 Si at 2.00 to 2.24 Å", "replaces_atom": 113, "moved_off_that_site_A": 0.5, "counts_as_the_interface": false, "energy_eV": {"r2SCAN": 0.62}}, {"relaxed_in": "r2SCAN", "place": "the interior of CoSi₂", "sort": "in place of Co", "height_over_the_boundary_A": 7.5, "neighbours": "4 Si at 1.96 to 2.11 Å", "replaces_atom": 113, "moved_off_that_site_A": 0.6, "counts_as_the_interface": false, "energy_eV": {"r2SCAN": 0.6}}, {"relaxed_in": "r2SCAN", "place": "the interior of CoSi₂", "sort": "in place of Si", "height_over_the_boundary_A": 8.0, "neighbours": "4 Co at 1.93 to 2.04 Å", "replaces_atom": 115, "moved_off_that_site_A": 0.6, "largest_move_of_another_atom_A": 0.8, "counts_as_the_interface": false, "energy_eV": {"r2SCAN": 1.86}}, {"relaxed_in": "r2SCAN", "place": "the interior of CoSi₂", "sort": "in place of Si", "height_over_the_boundary_A": 9.8, "neighbours": "4 Co at 1.93 to 2.04 Å", "replaces_atom": 114, "moved_off_that_site_A": 0.6, "largest_move_of_another_atom_A": 0.8, "counts_as_the_interface": false, "energy_eV": {"r2SCAN": 1.73, "HSE06": 1.71}}], "change_in_an_electrons_potential_energy": {"about": "In r²SCAN, with the dopant on that lowest site: the median over the other atoms in slices of 4 Å, against the deep atoms of Si.", "height_over_the_boundary_A": [-30, -27, -22, -17, -14, -10, -6, -1, 2, 6, 10, 14, 17], "eV": [0.0, 0.0, 0.0, 0.0, 0.0, 0.03, -0.04, 0.05, 0.02, 0.01, 0.01, 0.0, 0.01]}, "structures": {"about": "Cartesian positions in Å, both relaxed in r²SCAN. The doped one has the lowest site at the interface, and began from PET-MAD's relaxed structure. Atoms count from 1.", "cell": [[7.6993, 0.0, 0.0], [-3.8496, 6.6678, 0.0], [0.0, 0.0, 61.8573]], "boundary_z": 38.2, "held_atoms": [1, 2, 8, 9, 15, 16, 22, 23, 29, 30, 31, 32, 120, 122, 123, 131, 133, 134, 142, 144, 145, 153, 155, 156], "clean": ["Si -1.918 3.330 7.995", "Si 0.006 4.441 8.755", "Si 0.004 4.441 11.109", "Si 1.928 5.553 11.896", "Si 1.926 5.554 14.252", "Si -3.850 6.665 15.038", "Si -3.852 6.666 17.396", "Si -3.843 6.663 7.995", "Si 1.931 1.107 8.755", "Si 1.929 1.107 11.109", "Si 3.853 2.219 11.896", "Si 3.850 2.220 14.252", "Si -1.925 3.331 15.038", "Si -1.927 3.332 17.396", "Si 1.931 3.330 7.995", "Si 3.856 4.441 8.755", "Si 3.854 4.441 11.109", "Si -1.921 5.553 11.896", "Si -1.924 5.554 14.252", "Si 0.000 6.665 15.038", "Si -0.002 6.666 17.395", "Si 0.006 6.663 7.995", "Si 5.781 1.107 8.755", "Si 5.779 1.108 11.109", "Si 0.003 2.219 11.896", "Si 0.001 2.220 14.252", "Si 1.925 3.331 15.038", "Si 1.923 3.332 17.396", "H -1.919 3.330 6.500", "H -3.844 6.664 6.500", "H 1.931 3.329 6.500", "H 0.006 6.664 6.500", "Si 1.922 1.110 18.181", "Si 1.919 1.111 20.539", "Si 3.844 2.222 21.325", "Si 3.841 2.223 23.682", "Si -1.934 3.335 24.468", "Si -1.936 3.336 26.825", "Si -0.011 4.447 27.611", "Si -0.012 4.449 29.969", "Si 1.912 5.561 30.754", "Si -0.003 4.444 18.182", "Si -0.005 4.444 20.539", "Si 1.919 5.556 21.325", "Si 1.917 5.557 23.682", "Si -3.859 6.669 24.468", "Si -3.860 6.670 26.825", "Si 1.913 1.113 27.611", "Si 1.912 1.115 29.969", "Si 3.837 2.227 30.754", "Si 5.771 1.110 18.181", "Si 5.769 1.111 20.539", "Si -0.006 2.222 21.325", "Si -0.008 2.223 23.682", "Si 1.916 3.335 24.468", "Si 1.914 3.336 26.825", "Si 3.838 4.447 27.611", "Si 3.837 4.449 29.969", "Si -1.938 5.561 30.754", "Si 3.847 4.444 18.182", "Si 3.844 4.444 20.539", "Si -1.931 5.556 21.325", "Si -1.933 5.557 23.682", "Si -0.009 6.669 24.468", "Si -0.011 6.669 26.825", "Si 5.763 1.113 27.611", "Si 5.762 1.115 29.969", "Si -0.013 2.227 30.754", "Si 1.914 5.564 33.113", "Si -0.011 0.008 33.895", "Si 3.776 6.631 36.254", "Si 1.899 1.107 37.165", "Si 0.305 0.221 39.043", "Si 3.839 2.230 33.113", "Si -1.936 3.342 33.895", "Si 5.701 3.297 36.254", "Si -0.026 4.441 37.165", "Si -1.620 3.554 39.043", "Si -1.935 5.564 33.113", "Si 3.839 0.008 33.895", "Si -0.073 6.630 36.254", "Si 5.748 1.107 37.165", "Si 4.155 0.220 39.043", "Si -0.010 2.230 33.113", "Si 1.914 3.342 33.895", "Si 1.852 3.297 36.254", "Si 3.823 4.441 37.165", "Si 2.230 3.554 39.043", "Co 4.144 4.660 39.467", "Si 4.146 4.662 41.868", "Si 0.280 2.428 40.339", "Co 2.226 5.775 42.581", "Si 2.256 5.758 44.889", "Si -1.622 3.551 43.322", "Co 6.068 1.326 39.467", "Si 6.071 1.328 41.868", "Si -1.645 5.762 40.339", "Co 4.151 2.441 42.581", "Si 4.181 2.424 44.889", "Si 0.303 0.217 43.322", "Co 0.294 4.660 39.467", "Si 0.297 4.662 41.868", "Si 4.129 2.428 40.339", "Co -1.624 5.775 42.581", "Si -1.594 5.758 44.889", "Si 2.228 3.551 43.322", "Co 2.219 1.326 39.467", "Si 2.221 1.328 41.868", "Si 2.205 5.762 40.339", "Co 0.301 2.441 42.581", "Si 0.331 2.424 44.889", "Si 4.153 0.217 43.322", "Co 4.182 0.200 45.617", "Si 4.180 0.199 47.913", "Si 4.183 4.644 46.325", "Co 2.259 1.308 48.629", "Si 2.256 1.310 50.935", "Si 2.263 5.751 49.333", "Co 0.334 2.420 51.631", "Si 0.346 2.414 53.923", "Si 4.185 0.196 52.371", "Co -1.579 3.525 54.640", "Si 2.271 1.302 55.357", "Co 2.257 3.534 45.617", "Si 2.255 3.533 47.913", "Si 6.108 1.310 46.325", "Co 0.334 4.642 48.629", "Si 0.331 4.644 50.935", "Si 4.188 2.417 49.333", "Co -1.591 5.754 51.631", "Si -1.578 5.748 53.923", "Si 2.261 3.529 52.371", "Co 0.346 0.191 54.640", "Si 0.346 4.636 55.357", "Co 0.332 0.200 45.617", "Si 0.330 0.199 47.913", "Si 0.334 4.644 46.325", "Co 6.109 1.308 48.629", "Si 6.106 1.310 50.935", "Si -1.587 5.751 49.333", "Co 4.183 2.420 51.631", "Si 4.196 2.414 53.923", "Si 0.336 0.195 52.371", "Co 2.271 3.525 54.640", "Si 6.120 1.302 55.357", "Co -1.593 3.534 45.617", "Si -1.595 3.533 47.913", "Si 2.259 1.310 46.325", "Co 4.184 4.642 48.629", "Si 4.181 4.644 50.935", "Si 0.338 2.417 49.333", "Co 2.259 5.754 51.631", "Si 2.271 5.748 53.923", "Si -1.589 3.529 52.371", "Co 4.196 0.191 54.640", "Si 4.196 4.636 55.357"], "doped": ["Si -1.918 3.330 8.255", "Si 0.006 4.441 9.015", "Si 0.002 4.440 11.370", "Si 1.926 5.552 12.155", "Si 1.922 5.552 14.512", "Si -3.854 6.663 15.301", "Si -3.858 6.662 17.659", "Si -3.843 6.663 8.256", "Si 1.931 1.107 9.015", "Si 1.926 1.106 11.369", "Si 3.850 2.218 12.154", "Si 3.846 2.217 14.509", "Si -1.930 3.329 15.296", "Si -1.934 3.328 17.652", "Si 1.931 3.330 8.255", "Si 3.856 4.441 9.015", "Si 3.851 4.440 11.369", "Si -1.925 5.552 12.156", "Si -1.929 5.552 14.512", "Si -0.004 6.663 15.295", "Si -0.008 6.663 17.651", "Si 0.006 6.663 8.256", "Si 5.781 1.107 9.015", "Si 5.776 1.106 11.369", "Si 0.001 2.217 12.156", "Si -0.003 2.217 14.512", "Si 1.921 3.329 15.295", "Si 1.917 3.328 17.651", "H -1.919 3.330 6.761", "H -3.844 6.664 6.761", "H 1.931 3.329 6.760", "H 0.006 6.664 6.761", "Si 1.918 1.107 18.440", "Si 1.914 1.107 20.798", "Si 3.835 2.217 21.600", "Si 3.830 2.216 23.966", "Si -1.934 3.334 24.729", "Si -1.933 3.336 27.088", "Si -0.027 4.438 27.955", "Si -0.030 4.438 30.362", "Si 1.945 5.578 31.022", "Si -0.009 4.440 18.433", "Si -0.013 4.439 20.787", "Si 1.909 5.550 21.575", "Si 1.905 5.549 23.929", "Si -3.868 6.662 24.701", "Si -3.871 6.662 27.050", "Si 1.899 1.105 27.836", "Si 1.897 1.106 30.179", "Si 3.826 2.218 30.945", "Si 5.763 1.107 18.441", "Si 5.758 1.107 20.799", "Si -0.014 2.219 21.575", "Si -0.018 2.219 23.929", "Si 1.894 3.335 24.732", "Si 1.886 3.338 27.092", "Si 3.827 4.443 27.834", "Si 3.825 4.444 30.177", "Si -2.003 5.584 31.035", "Si 3.840 4.437 18.441", "Si 3.836 4.436 20.799", "Si -1.937 5.550 21.575", "Si -1.940 5.549 23.929", "Si -0.019 6.650 24.732", "Si -0.022 6.644 27.092", "Si 5.755 1.105 27.834", "Si 5.754 1.104 30.178", "Si -0.024 2.159 31.035", "Si 2.119 5.680 33.373", "C -0.043 -0.010 34.055", "Si 3.762 6.625 36.034", "Si 1.815 1.058 37.138", "Si 0.311 0.225 39.029", "Si 3.830 2.224 33.289", "Si -1.944 3.338 34.024", "Si 5.650 3.270 36.345", "Si -0.055 4.423 37.214", "Si -1.611 3.561 39.059", "Si -2.180 5.688 33.391", "Si 3.828 0.002 34.025", "Si -0.097 6.627 36.355", "Si 5.789 1.068 37.175", "Si 4.167 0.222 39.043", "Si -0.024 1.958 33.393", "Si 1.904 3.335 34.025", "Si 1.839 3.277 36.355", "Si 3.808 4.500 37.175", "Si 2.235 3.567 39.042", "Co 4.148 4.679 39.469", "Si 4.153 4.669 41.868", "Si 0.289 2.426 40.345", "Co 2.232 5.778 42.590", "Si 2.263 5.760 44.896", "Si -1.615 3.555 43.321", "Co 6.086 1.323 39.469", "Si 6.081 1.330 41.868", "Si -1.644 5.774 40.345", "Co 4.158 2.445 42.572", "Si 4.187 2.426 44.887", "Si 0.309 0.220 43.333", "Co 0.299 4.665 39.502", "Si 0.303 4.665 41.879", "Si 4.136 2.433 40.327", "Co -1.618 5.780 42.588", "Si -1.589 5.760 44.893", "Si 2.236 3.554 43.321", "Co 2.224 1.331 39.478", "Si 2.226 1.331 41.868", "Si 2.211 5.767 40.348", "Co 0.309 2.442 42.589", "Si 0.337 2.425 44.893", "Si 4.159 0.222 43.320", "Co 4.188 0.204 45.617", "Si 4.184 0.201 47.913", "Si 4.190 4.645 46.328", "Co 2.264 1.310 48.631", "Si 2.258 1.311 50.936", "Si 2.266 5.751 49.333", "Co 0.335 2.420 51.631", "Si 0.346 2.414 53.923", "Si 4.187 0.196 52.371", "Co -1.579 3.525 54.640", "Si 2.271 1.302 55.357", "Co 2.265 3.534 45.617", "Si 2.259 3.534 47.913", "Si 6.114 1.312 46.328", "Co 0.338 4.643 48.629", "Si 0.333 4.645 50.936", "Si 4.192 2.417 49.334", "Co -1.589 5.754 51.631", "Si -1.578 5.748 53.923", "Si 2.262 3.530 52.372", "Co 0.346 0.191 54.640", "Si 0.346 4.636 55.357", "Co 0.337 0.201 45.624", "Si 0.334 0.200 47.918", "Si 0.340 4.645 46.325", "Co 6.113 1.309 48.632", "Si 6.107 1.312 50.937", "Si -1.583 5.752 49.333", "Co 4.185 2.420 51.631", "Si 4.196 2.414 53.923", "Si 0.338 0.196 52.373", "Co 2.271 3.525 54.640", "Si 6.121 1.302 55.357", "Co -1.588 3.535 45.618", "Si -1.591 3.533 47.914", "Si 2.264 1.311 46.327", "Co 4.188 4.642 48.632", "Si 4.183 4.646 50.936", "Si 0.342 2.419 49.333", "Co 2.260 5.754 51.631", "Si 2.271 5.748 53.923", "Si -1.587 3.530 52.372", "Co 4.196 0.191 54.640", "Si 4.196 4.636 55.357"]}, "notes_on_the_results": {"warnings": ["Inside CoSi₂, r²SCAN puts C 1.13 eV lower in place of Co, so the main value from there isn't counted from its lowest site.", "In r²SCAN the segregation energy from CoSi₂ changes by −0.16 eV at the lower density, so the main value isn't a lone dopant's."]}, "run_times": ["r²SCAN relaxation in our DFT code, 23 runs (156 to 157 atoms): 130 to 377 s each on 16 vCPUs (AMD EPYC).", "search of the dopant's sites with the learned potential PET-MAD (156 atoms): 716 s on 16 vCPUs (AMD EPYC).", "r²SCAN single point in our DFT code, 24 runs (2 to 156 atoms): 3 to 1,032 s each on 16 vCPUs (AMD EPYC).", "HSE06 single point in our DFT code, 8 runs (156 atoms): 225 to 476 s each on 32 vCPUs (AMD EPYC).", "r²SCAN relaxation in our DFT code, 4 runs (468 atoms): 820 to 918 s each on 32 vCPUs (AMD EPYC).", "r²SCAN single point in our DFT code, 4 runs (468 atoms): 375 to 682 s each on 32 vCPUs (AMD EPYC).", "r²SCAN band edges of a bulk crystal in our DFT code, 2 runs (2 atoms): 5 s each on 16 vCPUs (AMD EPYC).", "HSE06 band edges of a bulk crystal in our DFT code (2 atoms): 7 s on 16 vCPUs (AMD EPYC)."]}